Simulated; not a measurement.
{"formula": "TmBi2O4Br", "space_group": "P4/mmm", "property": "phonon spectrum", "method": {"name": "harmonic phonons by finite displacements in r²SCAN", "program": "Our DFT code for the forces and phonopy 4.13 for the interpolation, with our own scripts for the force constants and sums", "known_error": "In our tests of r²SCAN on insulators without moments, the highest optical frequency at Γ, without any longitudinal shift, was typically 1.3% from the measured one (91 crystals) and the entropy at 298 K 1.2% (62), with nine in ten within about 6 and 4%, but one soft polar mode was 30% too low."}, "notes": ["The force constants are from frozen waves at 7 distinct wavevectors, on a superlattice that is at least 10 Å across.", "The LO–TO splitting is from Born charges and ε∞ found by perturbation theory in our DFT code with r²SCAN.", "The sums over the modes are given whether or not the crystal survives to each temperature, and leave out anharmonicity and thermal expansion.", "The sums also lack the part of the 4f electrons that are held in the core.", "An instability between the calculated wavevectors could be missed, as could a weak one to a uniform strain.", "The Debye temperature is that of a Debye spectrum with the same mean frequency, and can lie far from the usual one, which rests on the sound waves.", "The dispersion's lines are in the reciprocal axes of the conventional cell, and run from Γ up to the wave that doubles the primitive cell. A point with * is interpolated, which is least sure for the lowest branches, and can make a real mode imaginary. At ζ = 0 the longitudinal modes have their shift for that direction.", "The vibrations are calculated without spin–orbit coupling, which can shift them with such heavy atoms.", "Our tests of these vibrations against measurement had no crystal with a partly filled 4f shell in the core.", "The remaining notes are on the crystal's structure and ground state.", "Tm is calculated as trivalent, with its 4f electrons held in the core, so their moment and levels are left out. Its PAW file is pslibrary's, regenerated with an added f projector that was set by agreement with VASP.", "Tm's empty 4f level may really lie below the conduction band, and narrow the gap.", "The gap in r²SCAN is typically 20 to 30% too narrow, by our tests.", "With spin–orbit coupling a gap in r²SCAN is usually too narrow, so it needn't be nearer the real one than the gap without.", "The ground state's values with spin–orbit coupling are our DFT code's without it, plus the changes that VASP finds in r²SCAN, since our DFT code can't add it with our PAW files that hold 4f electrons in the core."], "caution": "The crystal's structure or ground state is in some doubt; see the notes after the results.", "values": {"has_imaginary_modes": false, "highest_frequency_cm-1": 594, "optical_frequencies_at_gamma_cm-1": [59, 59, 72, 72, 79, 105, 105, 127, 192, 269, 269, 276, 276, 310, 419, 448, 472, 472, 474, 474, 557], "frequencies_at_zone_boundary_cm-1": {"Z": [24, 24, 41, 50, 50, 74, 74, 93, 105, 105, 138, 193, 269, 269, 275, 275, 310, 448, 472, 472, 475, 475, 530, 557], "X": [72, 73, 74, 75, 75, 91, 100, 100, 102, 148, 162, 164, 248, 369, 376, 390, 401, 403, 414, 437, 461, 499, 507, 526], "R": [72, 73, 75, 75, 80, 90, 92, 100, 110, 138, 164, 166, 250, 369, 378, 387, 402, 403, 414, 436, 464, 494, 506, 530], "M": [80, 97, 97, 103, 103, 109, 114, 128, 136, 136, 158, 178, 178, 235, 256, 278, 288, 288, 409, 409, 471, 546, 563, 594], "A": [81, 98, 98, 101, 101, 109, 119, 122, 136, 136, 158, 177, 177, 235, 255, 278, 288, 288, 409, 409, 474, 545, 571, 588]}, "dispersion_cm-1": {"(ζ, 0, 0)": {"ζ = 0": [0, 0, 0, 59, 59, 72, 79, 86, 105, 107, 127, 192, 269, 276, 276, 310, 412, 419, 448, 472, 472, 474, 550, 557], "ζ = 1/8*": [19, 32, 47, 63, 69, 73, 80, 90, 104, 111, 131, 181, 279, 285, 288, 314, 414, 414, 442, 469, 472, 478, 545, 555], "ζ = 1/4*": [42, 56, 69, 74, 75, 81, 95, 96, 102, 122, 145, 166, 274, 309, 319, 340, 405, 421, 435, 458, 464, 489, 533, 546], "ζ = 3/8*": [64, 69, 72, 74, 76, 92, 99, 101, 102, 139, 159, 161, 256, 347, 360, 363, 397, 417, 436, 448, 449, 497, 518, 532], "ζ = 1/2": [72, 73, 74, 75, 75, 91, 100, 100, 102, 148, 162, 164, 248, 369, 376, 390, 401, 403, 414, 437, 461, 499, 507, 526]}, "(ζ, ζ, 0)": {"ζ = 0": [0, 0, 0, 59, 59, 72, 79, 86, 105, 107, 127, 192, 269, 276, 276, 310, 412, 419, 448, 472, 472, 474, 550, 557], "ζ = 1/8*": [28, 32, 66, 72, 73, 78, 80, 94, 105, 119, 132, 176, 258, 262, 305, 327, 413, 428, 432, 458, 469, 490, 542, 558], "ζ = 1/4*": [61, 63, 75, 90, 91, 93, 96, 98, 118, 147, 150, 160, 231, 254, 280, 338, 387, 406, 436, 448, 448, 530, 531, 568], "ζ = 3/8*": [78, 88, 91, 97, 99, 100, 105, 121, 123, 147, 169, 171, 208, 237, 258, 306, 315, 327, 422, 427, 462, 539, 557, 585], "ζ = 1/2": [80, 97, 97, 103, 103, 109, 114, 128, 136, 136, 158, 178, 178, 235, 256, 278, 288, 288, 409, 409, 471, 546, 563, 594]}, "(0, 0, ζ)": {"ζ = 0": [0, 0, 0, 59, 59, 72, 72, 105, 105, 115, 127, 194, 269, 269, 276, 276, 310, 448, 472, 472, 474, 474, 530, 557], "ζ = 1/8*": [8, 8, 14, 58, 58, 73, 73, 105, 105, 111, 130, 194, 269, 269, 276, 276, 310, 448, 472, 472, 474, 474, 530, 557], "ζ = 1/4*": [15, 15, 27, 55, 55, 73, 73, 103, 105, 105, 134, 194, 269, 269, 276, 276, 310, 448, 472, 472, 475, 475, 530, 557], "ζ = 3/8*": [21, 21, 37, 52, 52, 74, 74, 96, 105, 105, 137, 193, 269, 269, 276, 276, 310, 448, 472, 472, 475, 475, 530, 557], "ζ = 1/2": [24, 24, 41, 50, 50, 74, 74, 93, 105, 105, 138, 193, 269, 269, 275, 275, 310, 448, 472, 472, 475, 475, 530, 557]}}, "density_of_states": {"bin_width_cm-1": 40, "percent_of_modes": [1, 14, 22, 8, 5, 1, 6, 6, 5, 3, 9, 7, 3, 8, 2]}, "mean_frequency_cm-1": 254, "mean_frequency_by_element_cm-1": {"Tm": 123, "Bi": 116, "O": 398, "Br": 86}, "debye_temperature_of_the_mean_frequency_K": 488, "widest_gap_cm-1": 0, "zero_point_energy_meV_per_atom": 47.3, "vibrational_free_energy_meV_per_atom": {"50 K": 47, "100 K": 43, "200 K": 27, "298 K": 2, "600 K": -115, "1000 K": -327}, "vibrational_entropy_J_per_K_mol_atoms": {"50 K": 3.6, "100 K": 10.0, "200 K": 20.6, "298 K": 28.5, "600 K": 44.5, "1000 K": 56.9}, "isochoric_heat_capacity_J_per_K_mol_atoms": {"50 K": 6.6, "100 K": 12.1, "200 K": 18.4, "298 K": 21.3, "600 K": 23.9, "1000 K": 24.5}, "isochoric_specific_heat_at_298_K_J_per_g_K": 0.233, "mean_on_site_force_constant_N_per_m": {"Tm": 181, "Bi": 224, "O": 161, "Br": 37}, "rms_displacement_along_one_axis_at_298_K_Å": {"Tm": 0.076, "Bi": 0.074, "O": 0.084, "Br": 0.119}, "rms_displacement_along_one_axis_at_0_K_Å": {"Tm": 0.031, "Bi": 0.03, "O": 0.055, "Br": 0.051}, "rms_displacement_by_axis_at_298_K_Å": {"Tm": {"c": 0.087, "perpendicular to c": 0.07}, "Bi": {"c": 0.076, "perpendicular to c": 0.072}, "O": {"c": 0.094, "perpendicular to c": 0.079}, "Br": {"c": 0.129, "perpendicular to c": 0.114}}}, "structure": {"cell": {"a": 3.848, "c": 9.235}, "sites": [["Tm", "1a", 0, 0, 0], ["Bi", "2h", 0.5, 0.5, 0.2661], ["O", "4i", 0, 0.5, 0.1452], ["Br", "1b", 0, 0, 0.5]], "relaxed_in": "r²SCAN", "starting_structure": "a measured one from the Crystallography Open Database"}, "ground_state": {"method": "r²SCAN", "program": "our DFT code", "energy_above_hull_meV_per_atom": 0, "magnetic_order_without_4f_moments": "none"}, "notes_on_the_results": {"notes": ["The optical frequencies at Γ are without the shift of the longitudinal modes, which takes none above the highest.", "The zone's boundary is listed only where a wave doubles the cell. The softest mode there has 66% of its kinetic energy on Bi and 26% on Tm, and moves the atoms mostly perpendicular to c.", "The spectrum has no gap wider than 6 cm⁻¹.", "The remaining notes are on the crystal's structure and ground state.", "The ground state's band edges weren't searched for again with spin–orbit coupling, so its gap with that may be too wide."]}, "run_times": {"this_property": ["Our DFT code, r²SCAN single point, 9 runs (8 atoms, 256 k-points): 12 to 34 s each on 4 vCPUs (AMD EPYC), summing to 4.2 min.", "Our DFT code, r²SCAN single point, 24 runs: from 17 s (16 atoms, 128 k-points) to 64 s (32 atoms, 64 k-points) on 16 vCPUs (AMD EPYC), summing to 12 min.", "Our DFT code, r²SCAN DFPT permittivity and Born charges with their ground state (8 atoms, 100 k-points, 400-point k-mesh for the field's response in a reduced basis, 1,176-point k-mesh for the sum of the electric susceptibility): 2.0 min on 4 vCPUs (AMD EPYC).", "phonopy, phonon spectrum and thermal properties from given force constants (8 atoms): 2 s on 4 vCPUs (AMD EPYC).", "phonopy, phonon density of states from given force constants (8 atoms): 2 s on 4 vCPUs (AMD EPYC).", "phonopy, phonon dispersion from given force constants (8 atoms): 2 s on 4 vCPUs (AMD EPYC).", "Together these used 3.5 vCPU-hours."]}}